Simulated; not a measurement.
{"formula": "NbMoIr2", "space_group": "P4/mmm", "property": "plasma frequency and Fermi velocity", "method": {"name": "r²SCAN", "program": "The DFT code and BoltzTraP2 26.3.1", "known_error": "In our tests on 28 metals, its plasma frequencies missed the measured ones by 13% in the median and were mostly too high, most of all in the magnets Fe and FeSn, at 1.7 and 2.6 times the measured."}, "notes": ["BoltzTraP2 interpolated the bands from 308 irreducible k-points. The sums over the Fermi surface are at 300 K, without spin–orbit coupling. The plasma frequency is Drude's, unscreened. All electrons are taken to have one mean free path λ, which isn't calculated. Correlations that make electrons heavier are left out."], "values": {"plasma_frequency_eV": 7.66, "rms_fermi_velocity_1e5_m_per_s": 6.89, "resistivity_times_mean_free_path_1e-16_ohm_m2": 6.26, "lowest_plasma_frequency_eV": 7.42, "highest_plasma_frequency_eV": 7.78, "resistivity_times_mean_free_path_along_best_axis_1e-16_ohm_m2": 5.92, "resistivity_times_mean_free_path_along_worst_axis_1e-16_ohm_m2": 7.08}, "structure": {"cell": {"a": 3.956, "c": 3.902}, "sites": [["Nb", "1a", 0, 0, 0], ["Mo", "1c", 0.5, 0.5, 0], ["Ir", "2e", 0, 0.5, 0.5]], "relaxed_in": "r²SCAN", "starting_structure": "a calculated one from the Alexandria database"}, "ground_state": {"method": "r²SCAN", "program": "dft", "energy_above_hull_meV_per_atom": 28, "magnetic_order": "none"}, "notes_on_the_results": {"notes": ["The plasma frequency is 7.78 eV in the ab plane and 7.42 along c, with a root mean square of 7.66. On their own k-mesh, these sums have 0.72 states per eV and atom at the Fermi level.", "The resistivity times λ is 5.92 × 10⁻¹⁶ Ω m² in the ab plane and 7.08 along c, with a harmonic mean of 6.26."]}, "run_times": {"this_property": ["r²SCAN single point with band energies, 3 runs (4 atoms, 686 k-points): from 7 s (bands at 128 k-points) to 12 s (bands at 320 k-points) on 4 vCPUs (AMD EPYC), summing to 27 s.", "BoltzTraP2, band interpolation and Boltzmann transport, 2 runs (4 atoms, 7 bands): 12 s (128 irreducible k-points) and 14 s (308 irreducible k-points) on 4 vCPUs (AMD EPYC).", "Together these used 3.5 vCPU-minutes."]}}